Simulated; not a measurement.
{"compound": "Al(C9H21Si2)3", "formula": "C27H63AlSi6", "g_per_mol": 583.3, "ligands_with_charges_guessed_from_their_bond_lengths": {"C9H21Si2": "C[Si](C)(C)C=C[CH-][Si](C)(C)C, bound by 1 C"}, "crystal": "The start is a measured structure (at 100 K, Rightmire et al., 2014, doi:10.1021/om5009204; COD 4084464). As it's used here, it's in P-1 and is made of molecules, with 2 C27H63AlSi6 in a primitive cell.", "method": "Plane-wave PAW DFT in VASP 6.6.1, at 520 eV, without spin–orbit coupling. rev-vdW-DF2 relaxed the crystal, with its cell and in its starting symmetry unless a mode at Γ proved clearly unstable, and the free molecule. r²SCAN-D4, r²SCAN+rVV10 and, in all but the dearest crystals, PBE0-D4 are single points on those structures. The compound is taken to stay this crystal and to evaporate whole: melting, other crystal forms, the loss of a ligand and decomposition weren't calculated, so a value doesn't show that it can be sublimed. Each molecule is in a cube that keeps it over 9 Å from its images, with a dipole correction. The crystal's k-mesh is 2×2×1 for its energies, in a primitive cell of 10.2×12.6×15.5 Å, and repeats over at least 10.5 Å for its relaxation. PBE0's exact exchange is cut off at 7 Å in both phases. No larger or smaller molecule was tried in the vapour. Its vibrations weren't calculated, so it has no vapour pressure, and the crystal's stability is untested.", "known_errors": ["In a check against measurements, rev-vdW-DF2 met our marks for enthalpies and temperatures, but missed our mark for changes between like compounds. They're mostly halides, carbonyls, cyclopentadienyls and β-diketonates, with no amide or alkoxide. Some vibrations, single points and gases' shapes were redone after its first scores.", "On 69 measured crystals the enthalpy's mean error was 13% in rev-vdW-DF2, 13% in r²SCAN-D4, 19% in r²SCAN+rVV10 and 11% in PBE0-D4, with biases of +8%, +3%, +17% and +3%. Part of that is the measurements', as two of one compound differ by 13% on average, in the 39 that have several. In rev-vdW-DF2 the change between 92 like pairs was off by 14 kJ/mol (81% of its mean size), with the right sign in 40 of the 53 changes of 10 kJ/mol or more.", "On 29, the kelvins at which a measured pressure is reached were off by 8%, 12%, 8% and 12%, in that order of methods, and the pressures by a mean 1.0, 1.6, 1.0 and 1.7 powers of ten. For the 16 metal-organics, hypothetical packings included, log10 of the calculated pressure over the measured one averaged +1.2, +1.9, +0.1 and +2.4, and 9 M(acac)3's entropies of sublimation were 12 to 20% too high, which r²SCAN+rVV10's high enthalpies offset.", "Hypothetical packings were off by 24% in 25 enthalpies and 15% in 6 temperatures, in rev-vdW-DF2. The worst temperature, ZrBr4's, was off by -44%.", "A second DFT program, our DFT code, repeated 44 early crystals' static energies on the same structures. It differed by a mean 1.5% in r²SCAN+rVV10, but was always lower in rev-vdW-DF2: by 4 to 7% for compounds with carbon, and by up to 18% for halides.", "In small crystals, 680 eV (six tested) or finer grids (five) moved the static energies by 0.6% at most. Another 3 Å on the least vacuum and the mesh's least repeat (eleven) moved them by up to 0.3%, or 2% in SbI3. A larger cell for the vibrations moved six crystals' entropies by up to 1.6%, and their lowest optical modes by up to 7%, but in 39 whose first cell had forces of over 0.04 eV/Å it moved the entropy by up to 6%, and in 17 of those a low mode by 10 to 58%. ", "For a random 30 early molecules of over 35 atoms, a longer search of the gas's shapes, from another seed, gained at most 0.6 kJ/mol (0.3% of the static energy). "], "spin": {"net_unpaired_electrons": "0", "about": "No other spin of the crystal's own molecule was calculated."}, "sublimation": [{"change": "Al(C9H21Si2)3, crystal → Al(C9H21Si2)3, gas", "static_energy_kJ_per_mol": {"rev-vdW-DF2": 167.3, "r²SCAN-D4": 142.1, "r²SCAN+rVV10": 162.1, "PBE0-D4": 142.8, "range": "25.2 kJ/mol, 16% of their mean size"}, "enthalpy_at_298_K_kJ_per_mol_guessed_as_2RT_less": {"rev-vdW-DF2": 162.4, "r²SCAN-D4": 137.2, "r²SCAN+rVV10": 157.2, "PBE0-D4": 137.8, "range": "25.2 kJ/mol, 17% of their mean size"}}], "parts_of_the_first_static_energy_kJ_per_mol": {"parting_the_rigid_molecules_in_rev-vdW-DF2": 180.4, "their_relaxing_in_the_gas_in_rev-vdW-DF2": -13.1, "the_D4_term_of_r²SCAN-D4": 114.4, "the_D4_term_of_PBE0-D4": 180.7}, "in_rev-vdW-DF2": {"mean_bonds_Å": {"measured": {"Al–C": 1.964}, "relaxed_crystal": {"Al–C": 1.977}, "gas": {"Al–C": 1.976}}, "crystal": {"density_g_per_cm3": 1.006, "short_contacts_between_molecules_Å": {"H···H": 2.14, "C···H": 2.87, "C···C": 3.7}, "space_group": "P-1", "hall_symbol": "-P 1", "cell_Å_and_degrees": [10.236, 12.555, 15.534, 76.789, 86.982, 82.538], "fractional_sites": "Si 0.6573 0.3587 0.8360; Si 0.1858 0.1183 0.8366; Si 0.7359 0.6246 0.5125; Si 0.1859 0.6127 0.8662; Si 0.6514 0.8528 0.8006; Si 0.2392 0.8431 0.5518; Al 0.3987 0.7555 0.7402; C 0.4467 0.5368 0.8228; C 0.3844 0.9461 0.8043; C 0.4969 0.7263 0.5797; C 0.5514 0.4769 0.8679; C 0.3147 0.0458 0.7741; C 0.5700 0.6326 0.5678; C 0.6058 0.3335 0.7284; C 0.8332 0.3917 0.8259; C 0.6487 0.2272 0.9226; C 0.1759 0.0423 0.9557; C 0.0219 0.1243 0.7843; C 0.2227 0.2634 0.8289; C 0.7821 0.7671 0.4650; C 0.7293 0.5494 0.4212; C 0.8677 0.5454 0.5906; C 0.1130 0.5853 0.7659; C 0.0892 0.7379 0.8970; C 0.1793 0.4871 0.9590; C 0.7239 0.9862 0.7859; C 0.7574 0.7557 0.7420; C 0.6428 0.7880 0.9222; C 0.1106 0.9074 0.6227; C 0.1561 0.7740 0.4777; C 0.3276 0.9555 0.4803; C 0.3650 0.6359 0.8435; C 0.4809 0.8849 0.7523; C 0.3622 0.7364 0.6212; H 0.4173 0.5111 0.7640; H 0.3688 0.9042 0.8740; H 0.5402 0.8042 0.5580; H 0.5783 0.5033 0.9270; H 0.3334 0.0859 0.7044; H 0.5242 0.5559 0.5894; H 0.6139 0.4046 0.6727; H 0.5035 0.3135 0.7329; H 0.6698 0.2621 0.7131; H 0.8369 0.4790 0.7939; H 0.8954 0.3419 0.7859; H 0.8783 0.3761 0.8913; H 0.7270 0.1628 0.9106; H 0.5533 0.1957 0.9212; H 0.6602 0.2388 0.9899; H 0.1048 0.0895 0.9931; H 0.2718 0.0295 0.9880; H 0.1422 0.9609 0.9619; H 0.0068 0.0423 0.7751; H 0.0159 0.1813 0.7186; H 0.9393 0.1517 0.8257; H 0.1427 0.3107 0.8598; H 0.2326 0.3069 0.7591; H 0.3151 0.2649 0.8618; H 0.7008 0.8211 0.4277; H 0.8678 0.7629 0.4193; H 0.8093 0.8071 0.5166; H 0.7035 0.4655 0.4487; H 0.8256 0.5417 0.3863; H 0.6545 0.5921 0.3725; H 0.8748 0.5838 0.6470; H 0.9646 0.5439 0.5559; H 0.8493 0.4593 0.6171; H 0.1060 0.6571 0.7095; H 0.0128 0.5625 0.7822; H 0.1712 0.5159 0.7439; H 0.1289 0.7565 0.9558; H 0.0897 0.8122 0.8428; H 0.9854 0.7239 0.9124; H 0.2547 0.4209 0.9467; H 0.0826 0.4562 0.9636; H 0.1987 0.5029 0.0238; H 0.8135 0.9750 0.8249; H 0.6525 0.0483 0.8087; H 0.7501 0.0204 0.7162; H 0.8594 0.7420 0.7654; H 0.7607 0.7885 0.6698; H 0.7204 0.6746 0.7543; H 0.5985 0.7101 0.9363; H 0.5851 0.8442 0.9590; H 0.7428 0.7695 0.9491; H 0.1556 0.9502 0.6662; H 0.0528 0.8459 0.6647; H 0.0403 0.9693 0.5808; H 0.0903 0.8343 0.4311; H 0.0965 0.7116 0.5163; H 0.2302 0.7323 0.4384; H 0.3990 0.9220 0.4346; H 0.3810 0.9978 0.5198; H 0.2561 0.0181 0.4400; H 0.4021 0.6550 0.9034; H 0.4917 0.9354 0.6841; H 0.3229 0.6559 0.6339"}, "gas": {"Al(C9H21Si2)3": {"search": "The learned potential OrbMol-v2 relaxed 56 shaken starts, with any groups turned, and no other isomer tried. DFT relaxed the shape that it has in the crystal's start, and the potential's lowest. The first ended lower, by 2.5 kJ/mol.", "ligand_atoms_at_bonding_distance": "Al has 3 C", "dipole_D": 0.87, "structure_Å": "Si 4.067 -2.495 0.669; Si -3.536 3.349 2.615; Si 1.960 -0.900 -4.450; Si -1.050 -2.135 2.654; Si 1.497 2.681 0.318; Si -2.837 -0.523 -1.867; Al -0.407 0.024 0.224; C 1.358 -1.736 1.208; C -1.180 2.394 1.294; C -0.080 -0.583 -2.476; C 2.675 -1.530 1.449; C -2.438 2.884 1.182; C 0.808 -1.408 -3.076; C 3.384 -3.598 -0.695; C 5.340 -1.299 -0.039; C 4.911 -3.556 1.981; C -2.607 3.114 4.236; C -5.089 2.277 2.613; C -4.057 5.151 2.437; C 1.532 0.842 -5.031; C 1.777 -2.107 -5.885; C 3.754 -0.931 -3.867; C -1.732 -3.417 1.452; C -2.447 -1.081 3.349; C -0.183 -3.036 4.062; C 1.474 4.497 -0.180; C 2.625 1.720 -0.845; C 2.133 2.534 2.085; C -3.928 -0.395 -0.334; C -3.470 -1.903 -2.979; C -2.917 1.113 -2.797; C 0.199 -1.004 1.800; C -0.260 1.995 0.192; C -1.044 -0.922 -1.390; H 1.091 -2.520 0.482; H -0.783 2.236 2.309; H -0.110 0.465 -2.812; H 2.931 -0.749 2.184; H -2.822 3.042 0.160; H 0.821 -2.457 -2.736; H 2.858 -3.005 -1.460; H 2.679 -4.348 -0.301; H 4.201 -4.144 -1.195; H 4.912 -0.686 -0.847; H 6.207 -1.840 -0.450; H 5.712 -0.615 0.741; H 5.764 -4.110 1.558; H 4.208 -4.288 2.410; H 5.292 -2.935 2.808; H -3.249 3.388 5.089; H -1.706 3.746 4.282; H -2.296 2.067 4.381; H -4.846 1.216 2.779; H -5.621 2.351 1.651; H -5.788 2.592 3.406; H -4.740 5.451 3.249; H -4.580 5.320 1.482; H -3.184 5.821 2.462; H 0.495 0.902 -5.398; H 2.197 1.143 -5.857; H 1.650 1.587 -4.228; H 1.996 -3.138 -5.563; H 2.469 -1.861 -6.707; H 0.752 -2.094 -6.289; H 3.917 -0.208 -3.052; H 4.441 -0.675 -4.690; H 4.039 -1.927 -3.492; H -2.301 -2.962 0.627; H -2.409 -4.108 1.980; H -0.925 -4.024 1.009; H -2.060 -0.363 4.091; H -2.962 -0.505 2.564; H -3.201 -1.705 3.856; H 0.666 -3.628 3.685; H -0.868 -3.721 4.587; H 0.214 -2.323 4.803; H 2.471 4.955 -0.081; H 0.775 5.067 0.453; H 1.152 4.617 -1.227; H 3.646 2.137 -0.838; H 2.257 1.759 -1.884; H 2.698 0.658 -0.555; H 2.136 1.491 2.438; H 1.526 3.129 2.786; H 3.169 2.906 2.145; H -3.611 0.433 0.325; H -3.929 -1.324 0.259; H -4.973 -0.193 -0.625; H -4.488 -1.693 -3.346; H -3.498 -2.865 -2.442; H -2.812 -2.028 -3.854; H -2.354 1.072 -3.743; H -2.519 1.951 -2.202; H -3.964 1.353 -3.044; H 0.553 -0.274 2.556; H -0.677 2.306 -0.788; H -0.989 -2.005 -1.163"}}}, "run_times": ["r²SCAN single point on a molecule, to choose its spin, in VASP (97 atoms): 109 s on 32 vCPUs (AMD EPYC).", "rev-vdW-DF2 relaxation of a crystal and its cell in VASP (194 atoms): 1,552 s on 16 vCPUs (AMD EPYC).", "single points on a crystal, up to r²SCAN+rVV10, in VASP (194 atoms): 1,071 s on 16 vCPUs (AMD EPYC).", "single points on a crystal, up to PBE0, in VASP (194 atoms): 5,315 s on 16 vCPUs (AMD EPYC).", "rev-vdW-DF2 single point on a molecule in its crystal's shape, in VASP (97 atoms): 210 s on 32 vCPUs (Intel Xeon).", "a search of a molecule's shapes, with the learned potential OrbMol-v2 (97 atoms): 590 s on 8 vCPUs (Intel Xeon).", "rev-vdW-DF2 relaxation of a molecule in VASP, 2 runs (97 atoms): 1,094 to 1,108 s each on 32 vCPUs (AMD EPYC, Intel Xeon).", "single points on a molecule, up to r²SCAN+rVV10, in VASP (97 atoms): 766 s on 32 vCPUs (Intel Xeon).", "single points on a molecule, up to PBE0, in VASP (97 atoms): 1,614 s on 32 vCPUs (Intel Xeon)."]}